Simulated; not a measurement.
{"material": "GaN with Zn on 8.33% of the cation sites and Hf on 8.33% of the cation sites, as a (0001) film at +2% biaxial strain", "series": ["GaN with 4 X on cation sites and 4 Hf on cation sites, in a cell of 48 formula units, as a film at +2% strain: the element X changes", "GaN with 4 Zn on cation sites and 4 X on cation sites, in a cell of 48 formula units, as a film at +2% strain: the element X changes", "GaN with 4 Zn on cation sites and 4 Hf on cation sites, in a cell of 48 formula units, as a film: the strain changes", "GaN with n Zn on cation sites and n Hf on cation sites, in a cell of 48 formula units, as a film at +2% strain: the number n changes"], "method": "Plane-wave PAW DFT in our DFT code, with static nuclei, in a neutral periodic cell of 48 formula units, Ga40Zn4Hf4N48. Structures were searched with the learned potential PET-MAD, which also proposed the steps, and relaxed on r²SCAN+rVV10's forces at the k-point (¼, ¼, ¼). Values in r²SCAN, PBEsol and LDA are each relaxed again in that functional, on its own lattice, and HSE06's are single points on the r²SCAN+rVV10 structures. Energies, gaps and charges are taken on four k-points that include Γ, after a search for lower electronic states, which also tries spin in the main method, and in the others if the gap is narrow. A gap is between the last filled and the first empty level there, a defect's included. The smooth cutoff is centred at 570 eV, or 510 eV in HSE06. The film is a bulk cell with no surfaces, whose plane is held at this strain from the same composition's stress-free wurtzite phase (positive is tensile). Its height is free. The cations are in one fixed quasi-random arrangement. Coordinations are Hoppe's effective ones, with their weighted bond lengths. The layered structure is the wurtzite's own cell, relaxed with each column's mean buckling held at zero, so it needn't be a minimum. Two cells' levels are lined up by the mean electrostatic potential at their N atoms. There is no vibrational, surface or interface energy.", "known_errors": ["The checks against measurements give mean differences, for r²SCAN+rVV10 unless another method is named. Our marks were set beforehand. A value's is in brackets, and changes between compositions or stresses have to be within 50% of their size, with 80% going the right way.", "The lattice constant a, against AlScN and GaScN films: 0.8% off on 13 values (mark 1%); the changes are 31% off; 9 of 9 go the right way. This met our marks.", "The ratio c/a, against AlScN, AlBN, GaScN and ZnMgO films: 0.9% off on 20 values (mark 1.5%); the changes are 33% off; 12 of 12 go the right way. This met our marks.", "The HSE06 gap, against AlScN, AlBN, AlYN and ZnMgO films: 12% off on 13 values (mark 10%); the changes are 39% off; 7 of 8 go the right way. This missed our marks.", "The dopant's share past which rock salt is lower than wurtzite, against where it first appears in films: 33% off on 4 values (mark 25%). This missed our marks. It's 49% against 35 to 40% in AlScN, 37% against 58% in ZnMgO, and 19% against 30% in AlCrN.", "Other dopants weren't checked, nor the effects of vacancies or strain.", "VASP's r²SCAN+rVV10 differs by 1% on 7 energies (of 339 meV per formula unit on average).", "In undoped crystals, on 33 energies (of 350 meV per formula unit on average), the differences from the RPA are 3% for r²SCAN+rVV10, 5% for r²SCAN, 9% for PBEsol, 6% for LDA and 4% for HSE06.", "A doped cell's stress-free phases are searched twice, the second time harder. So a lower form may remain.", "Another quasi-random arrangement of the dopants changed 36 energies between phases by 5% on average, and 27 meV per formula unit at most."], "energy_over_the_wurtzite_phase_meV_per_formula_unit": {"layered hexagonal (held flat)": {"r²SCAN+rVV10": 359.3, "r²SCAN": 361.7, "PBEsol": 340.8, "LDA": 356.3, "HSE06": 368.2, "methods_agree_on_the_sign": "yes"}}, "lowest_of_these": {"r²SCAN+rVV10": "wurtzite", "r²SCAN": "wurtzite", "PBEsol": "wurtzite", "LDA": "wurtzite", "HSE06": "wurtzite"}, "changes": {"from": "GaN with Zn on 8.33% of the cation sites and Hf on 8.33% of the cation sites, as a (0001) film at 0% biaxial strain", "the layered hexagonal (held flat) phase's energy over the wurtzite phase's, in meV per formula unit": {"r²SCAN+rVV10": -91.8, "r²SCAN": -85.0, "PBEsol": -87.5, "LDA": -94.0, "HSE06": -86.8, "methods_agree_on_the_sign": "yes"}, "the wurtzite phase's gap, in eV": {"r²SCAN+rVV10": -0.18, "r²SCAN": -0.18, "PBEsol": -0.16, "LDA": -0.16, "HSE06": -0.18, "methods_agree_on_the_sign": "yes"}, "the wurtzite phase's last filled and first empty levels, in eV": {"HSE06": [0.03, -0.15]}}, "phases": {"wurtzite": {"search": "PET-MAD relaxed 17 starts, of which 17 kept this phase, and r²SCAN+rVV10 refined 1.", "r²SCAN+rVV10": {"a_A": 3.284, "c_A": 5.124, "c_over_a": 1.56, "mean_u": 0.386, "least_and_most_buckling_of_a_column_A": [0.41, 0.63], "volume_per_cation_site_A3": 23.93, "by_element": {"Ga": {"coordination": 4.0, "bond_A": 1.966, "bader_charge_e": 1.65}, "Zn": {"coordination": 4.0, "bond_A": 2.058, "bader_charge_e": 1.11}, "Hf": {"coordination": 4.0, "bond_A": 2.056, "bader_charge_e": 2.35}, "N": {"coordination": 4.0, "bond_A": 1.98, "bader_charge_e": -1.67}}, "mean_stress_in_the_plane_GPa": 7.4}, "r²SCAN": {"a_A": 3.292, "c_A": 5.138}, "PBEsol": {"a_A": 3.288, "c_A": 5.133}, "LDA": {"a_A": 3.257, "c_A": 5.087}, "gap_eV": {"r²SCAN+rVV10": 1.85, "r²SCAN": 1.85, "PBEsol": 1.42, "LDA": 1.63, "HSE06": 2.73}}, "layered hexagonal (held flat)": {"r²SCAN+rVV10": {"a_A": 3.284, "c_A": 4.839, "c_over_a": 1.473, "mean_u": 0.5, "least_and_most_buckling_of_a_column_A": [0.0, 0.0], "volume_per_cation_site_A3": 22.6, "by_element": {"Ga": {"coordination": 3.3, "bond_A": 1.902, "bader_charge_e": 1.7}, "Zn": {"coordination": 3.1, "bond_A": 1.959, "bader_charge_e": 1.13}, "Hf": {"coordination": 4.2, "bond_A": 2.05, "bader_charge_e": 2.37}, "N": {"coordination": 3.3, "bond_A": 1.917, "bader_charge_e": -1.7}}, "mean_stress_in_the_plane_GPa": -7.6}, "r²SCAN": {"a_A": 3.292, "c_A": 4.876}, "PBEsol": {"a_A": 3.288, "c_A": 4.853}, "LDA": {"a_A": 3.257, "c_A": 4.804}, "gap_eV": {"r²SCAN+rVV10": 1.79, "r²SCAN": 1.75, "PBEsol": 1.33, "LDA": 1.58, "HSE06": 2.6}, "last_filled_and_first_empty_levels'_shifts_from_the_wurtzite_phase_eV": {"HSE06": [0.36, 0.24]}}}, "r²SCAN+rVV10_structure_of_the_wurtzite_phase": {"cell_A": [[9.853, 0.0, 0.0], [0.0, 11.377, 0.0], [0.0, 0.0, 10.248]], "fractional_positions": {"Ga": "0.9990 0.9992 0.9987; 0.1666 0.2470 0.9989; 0.0021 0.1621 0.2517; 0.1653 0.4087 0.2506; 0.0002 0.9988 0.5027; 0.1660 0.2441 0.5032; 0.0000 0.1659 0.7503; 0.1658 0.4138 0.7512; 0.0045 0.5022 0.9956; 0.1615 0.7549 0.9945; 0.0015 0.6719 0.2544; 0.1641 0.9239 0.2534; 0.9978 0.5005 0.5059; 0.1630 0.7578 0.5049; 0.0010 0.6684 0.7488; 0.1674 0.9191 0.7500; 0.3338 0.0000 0.9985; 0.5013 0.2482 0.9983; 0.3326 0.1660 0.2519; 0.4993 0.4043 0.2506; 0.5014 0.2426 0.5042; 0.3348 0.1636 0.7504; 0.3338 0.4941 0.9968; 0.4996 0.7560 0.9902; 0.5008 0.9285 0.2544; 0.5009 0.7587 0.5070; 0.4985 0.9193 0.7505; 0.8319 0.2442 0.9951; 0.6655 0.1599 0.2515; 0.6677 0.9986 0.5026; 0.8334 0.2452 0.5046; 0.6647 0.1655 0.7515; 0.8335 0.4164 0.7533; 0.6616 0.4983 0.9902; 0.8379 0.7539 0.9947; 0.8347 0.9234 0.2520; 0.6705 0.4983 0.5089; 0.8361 0.7530 0.5053; 0.6676 0.6683 0.7501; 0.8339 0.9184 0.7520", "Zn": "0.3325 0.0017 0.5025; 0.5000 0.4121 0.7505; 0.3320 0.6691 0.7555; 0.6668 0.9998 0.9988", "Hf": "0.3287 0.6699 0.2281; 0.3338 0.4996 0.4985; 0.8361 0.4129 0.2417; 0.6685 0.6717 0.2450", "N": "0.9996 0.0017 0.1904; 0.1639 0.2475 0.1907; 0.9989 0.1653 0.4422; 0.1574 0.4129 0.4416; 0.9993 0.0018 0.6923; 0.1658 0.2485 0.6933; 0.0000 0.1661 0.9413; 0.1662 0.4145 0.9432; 0.0091 0.5054 0.1902; 0.1549 0.7593 0.1894; 0.9993 0.6652 0.4437; 0.1591 0.9162 0.4399; 0.9996 0.4995 0.6952; 0.1609 0.7543 0.6928; 0.0006 0.6659 0.9405; 0.1656 0.9185 0.9425; 0.3317 0.0016 0.1917; 0.5018 0.2441 0.1914; 0.3326 0.1753 0.4389; 0.5111 0.4124 0.4417; 0.3319 0.9996 0.6984; 0.4998 0.2417 0.6907; 0.3329 0.1673 0.9433; 0.4980 0.4153 0.9492; 0.3330 0.4885 0.2000; 0.5016 0.7627 0.1885; 0.3329 0.6752 0.4338; 0.5066 0.9163 0.4415; 0.3251 0.4982 0.6917; 0.5055 0.7523 0.6943; 0.3308 0.6647 0.9696; 0.4937 0.9159 0.9397; 0.6685 0.9993 0.1972; 0.8342 0.2405 0.1900; 0.6693 0.1653 0.4424; 0.8346 0.4152 0.4417; 0.6688 0.9998 0.6927; 0.8339 0.2511 0.6939; 0.6663 0.1725 0.9396; 0.8349 0.4172 0.9499; 0.6592 0.4971 0.1889; 0.8420 0.7554 0.1898; 0.6682 0.6658 0.4439; 0.8346 0.9158 0.4429; 0.6742 0.5033 0.6955; 0.8343 0.7509 0.6938; 0.6675 0.6675 0.9472; 0.8402 0.9142 0.9400"}}, "run_times": ["one phase's search with PET-MAD, and its r²SCAN+rVV10 relaxations in our DFT code, 2 runs (96 atoms): 149 to 224 s each on 4 vCPUs (AMD EPYC).", "one phase's r²SCAN+rVV10 relaxations in our DFT code as a clamped film, with starts and steps from PET-MAD (96 atoms): 188 s on 4 vCPUs (AMD EPYC).", "one route's r²SCAN+rVV10 relaxations and elastic bands in our DFT code, with starts and steps from PET-MAD (96 atoms): 810 s on 4 vCPUs (AMD EPYC).", "r²SCAN+rVV10 single points in our DFT code, with a search for lower electronic states and Bader charges (96 atoms): 598 s on 8 vCPUs (AMD EPYC).", "the phases, bands and saddle relaxed again in r²SCAN, in our DFT code, with steps from PET-MAD (96 atoms): 733 s on 8 vCPUs (AMD EPYC 9755).", "r²SCAN single points in our DFT code, with a search for lower electronic states (96 atoms): 295 s on 8 vCPUs (AMD EPYC 9755).", "the phases, bands and saddle relaxed again in PBEsol, in our DFT code, with steps from PET-MAD (96 atoms): 438 s on 8 vCPUs (AMD EPYC 9755).", "PBEsol single points in our DFT code, with a search for lower electronic states (96 atoms): 89 s on 8 vCPUs (AMD EPYC 9755).", "the phases, bands and saddle relaxed again in LDA, in our DFT code, with steps from PET-MAD (96 atoms): 471 s on 8 vCPUs (AMD EPYC 9755).", "LDA single points in our DFT code, with a search for lower electronic states (96 atoms): 109 s on 8 vCPUs (AMD EPYC 9755).", "HSE06 single points in our DFT code, with a search for lower electronic states (96 atoms): 34 s on one H100."]}